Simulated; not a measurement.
{"formula": "CaSnS3", "space_group": "Pnma", "property": "elastic stiffness", "method": {"name": "r²SCAN, from the stresses under strains of about 1% with the atoms relaxed, at 0 K", "program": "dft", "known_error": "In our tests of r²SCAN on semiconductors and insulators without moments, the bulk modulus was typically 6% from the measured one (167 crystals), and the shear modulus 4%, mostly too high (57)."}, "notes": ["The constants are the independent ones, in Voigt's notation, with x along a and y in the plane of a and b.", "The first three moduli are a polycrystal's, as Hill's means of Reuss's and Voigt's bounds, and they give the sound speeds and the Debye temperature. The hydrostatic bulk modulus is a single crystal's, in the limit of zero pressure. The minimum conductivity is Cahill's estimate of what vibrations alone would carry in the same solid fully disordered, at high temperature, and isn't the crystal's.", "An elastically stable crystal can still have unstable vibrations.", "The values leave out spin–orbit coupling.", "The remaining notes are on the crystal's structure and ground state.", "The gap in r²SCAN is typically 20 to 30% too narrow, by our tests."], "caution": "The crystal's structure or ground state is in some doubt; see the notes after the results.", "structure": {"cell": {"a": 8.35, "b": 3.807, "c": 13.662}, "sites": [["Ca", "4c", 0.0592, 0.25, 0.1819], ["Sn", "4c", 0.3222, 0.25, 0.9455], ["S", "4c", 0.2018, 0.25, 0.7815], ["S", "4c", 0.3534, 0.25, 0.5118], ["S", "4c", 0.4838, 0.25, 0.1078]], "relaxed_in": "r²SCAN", "starting_structure": "a calculated one from the Alexandria database"}, "values": {"bulk_modulus_GPa": 55.0, "shear_modulus_GPa": 27.5, "young_modulus_GPa": 70.6, "poisson_ratio": 0.29, "elastically_stable": true, "elastic_constants_GPa": {"C11": 59.1, "C12": 33.5, "C13": 50.1, "C22": 123, "C23": 34.6, "C33": 98.6, "C44": 29.7, "C55": 25.5, "C66": 41.7}, "density_g_per_cm3": 3.9, "hydrostatic_bulk_modulus_GPa": 52.6, "bulk_modulus_bounds_GPa": [52.6, 57.5], "shear_modulus_bounds_GPa": [24.7, 30.2], "universal_anisotropy_index": 1.2, "bulk_over_shear_modulus": 2.0, "young_moduli_along_x_y_z_GPa": [31.4, 104, 55.8], "linear_compressibilities_along_x_y_z_per_TPa": [12.7, 4.01, 2.27], "longitudinal_sound_speed_km_per_s": 4.85, "transverse_sound_speed_km_per_s": 2.65, "mean_sound_speed_km_per_s": 2.96, "debye_temperature_K": 316, "minimum_lattice_thermal_conductivity_W_per_m_K": 0.73}, "ground_state": {"method": "r²SCAN", "program": "dft", "energy_above_hull_meV_per_atom": 62, "magnetic_order": "none"}, "notes_on_the_results": {"notes": ["The remaining notes are on the crystal's structure and ground state.", "Learned potentials relaxed some other structures of this formula and put them higher, and DFT didn't calculate them, so one may still be lower."]}, "run_times": {"this_property": ["r²SCAN relaxation in a fixed cell for the elastic constants, 7 runs (20 atoms, 48 k-points): from 18 s (5 steps) to 39 s (6 steps) on 16 vCPUs (Intel Xeon), summing to 3.5 min."]}}